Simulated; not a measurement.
{"formula": "HfNbS4", "space_group": "P2/m", "property": "plasma frequency and Fermi velocity", "method": {"name": "r²SCAN+rVV10", "program": "The DFT code and BoltzTraP2 26.3.1", "known_error": "In our tests on 28 metals, its plasma frequencies missed the measured ones by 13% in the median and were mostly too high, most of all in the magnets Fe and FeSn, at 1.7 and 2.6 times the measured."}, "notes": ["BoltzTraP2 interpolated the bands from 451 irreducible k-points. The sums over the Fermi surface are at 300 K, without spin–orbit coupling. The plasma frequency is Drude's, unscreened. All electrons are taken to have one mean free path λ, which isn't calculated. Correlations that make electrons heavier are left out."], "caution": "The crystal's structure or ground state is in some doubt; see the notes after the results.", "values": {"plasma_frequency_eV": 3.29, "rms_fermi_velocity_1e5_m_per_s": 4.81, "resistivity_times_mean_free_path_1e-16_ohm_m2": 22.6, "lowest_plasma_frequency_eV": 1.35, "highest_plasma_frequency_eV": 4.23, "resistivity_times_mean_free_path_along_best_axis_1e-16_ohm_m2": 14.4, "resistivity_times_mean_free_path_along_worst_axis_1e-16_ohm_m2": 116}, "structure": {"cell": {"a": 6.085, "b": 3.484, "c": 6.33, "beta": 107.83}, "sites": [["Hf", "1a", 0, 0, 0], ["Nb", "1e", 0.5, 0.5, 0], ["S", "2m", 0.2588, 0, 0.754], ["S", "2n", 0.2526, 0.5, 0.2475]], "relaxed_in": "r²SCAN+rVV10", "starting_structure": "a calculated one from the Alexandria database"}, "ground_state": {"method": "r²SCAN+rVV10", "program": "dft", "energy_above_hull_meV_per_atom": 71, "magnetic_order": "none"}, "notes_on_the_results": {"notes": ["The plasma frequency is 4.23 eV along b, 3.56 at 2° from a and 1.35 at 2° from the normal to the ab plane, with a root mean square of 3.29. On their own k-mesh, these sums have 0.38 states per eV and atom at the Fermi level.", "The resistivity times λ is 14.4 × 10⁻¹⁶ Ω m² along b, 18.3 at 2° from a and 116 at 2° from the normal to the ab plane, with a harmonic mean of 22.6.", "The remaining notes are on the crystal's structure and ground state.", "Another structure of this formula, one built by analogy in space group C2/m, lies 7 meV per atom below the crystal."]}, "run_times": {"this_property": ["r²SCAN+rVV10 single point with band energies, 3 runs (6 atoms, 336 k-points): from 5 s (bands at 168 k-points) to 9 s (bands at 320 k-points) on 16 vCPUs, summing to 23 s.", "BoltzTraP2, band interpolation and Boltzmann transport, 2 runs (6 atoms, 2 bands): 3 s (168 irreducible k-points) and 4 s (451 irreducible k-points) on 4 vCPUs (AMD EPYC).", "Together these used 6.6 vCPU-minutes."]}}